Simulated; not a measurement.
{"formula": "Cu6SnWS8", "space_group": "F-43m", "property": "point defect", "of": {"defect": "S vacancy", "site": ["S", "16e", 0.3803, 0.3803, 0.3803]}, "method": {"name": "DD-RSH-CAM supercell at one k-point, with the atoms held where r²SCAN left them after a search in PBEsol, and corrected for its size", "program": "VASP 6.6.1, with our DFT code for the band gap and the permittivities, and pydefect 0.10.1 for the correction", "known_error": "Seven anion vacancies' levels were 0.2 eV from measured ones on average."}, "notes": ["The remaining notes are on the crystal's structure and ground state.", "r²SCAN puts Cu's and Ag's filled d levels too high, so such a compound's gap is typically 0.6 to 1.1 eV too narrow, and can close."], "caution": "Some of these results are doubtful; see the notes after them.", "structure": {"cell": {"a": 10.808}, "sites": [["Cu", "24f", 0.2515, 0, 0], ["Sn", "4c", 0.25, 0.25, 0.25], ["W", "4a", 0, 0, 0], ["S", "16e", 0.3803, 0.3803, 0.3803], ["S", "16e", 0.8795, 0.8795, 0.8795]], "relaxed_in": "r²SCAN", "starting_structure": "a calculated one from the Materials Cloud three-dimensional crystals database, as copied in the data set Massive Atomic Diversity"}, "values": {"host_band_gap_eV": 2.18, "stable_charges": [0], "further_charges_may_be_stable": true, "transition_levels": []}, "ground_state": {"method": "r²SCAN", "program": "our DFT code", "energy_above_hull_meV_per_atom": 0, "magnetic_order": "none"}, "notes_on_the_results": {"notes": ["Charges from +2 to 0 were calculated, in a supercell of 64 atoms whose images lie 10.8 Å apart. There, at one mean-value k-point, away from Γ, VASP relaxed eight defect structures with PBEsol, and then, with r²SCAN, the best at each charge that the defect held. A relaxation stops, often at its first step in the second functional, once it is predicted to gain under 4 meV more in the first or 8 meV in the second, and that gain is counted. One that runs out of steps may have up to 50 meV left. The size correction (after Kumagai and Oba) uses a static permittivity of 8.4. Of two sites it is on the one that is lowest at a charge of +2, by 1.49 eV in PBEsol. Its other charges were started only there, and on another site its levels may differ.", "VASP then ran DD-RSH-CAM on one of the defect's structures and on the perfect cell, with the atoms held. Those are the states that were stable in r²SCAN or might become so, and the hybrid hasn't tested any other charge. The valence-band top is the perfect cell's highest level, moved by r²SCAN's step from its k-point to the true top, and the gap of 2.2 eV is DD-RSH-CAM's by our DFT code. These values leave out spin–orbit coupling, which narrows the ground state's gap by 0.03 eV. DD-RSH-CAM's share of exact exchange falls from 100% at short range to 14% at long range, which is the inverse of the crystal's electronic permittivity, and is half way between at 0.4 Å. Where a band edge is made of d levels whose shell isn't full, DD-RSH-CAM's gap can be far too wide: by 1 to 3 eV in the monoxides from MnO to NiO (Liu et al., 2020, J. Phys.: Condens. Matter 32, 015502). In our tests it is 0.7 eV too wide in TiO₂, whose shell is empty, and in LiCoO₂, whose cobalt has no moment, it is 6.5 eV where HSE06 gives 4.2. In our tests DD-RSH-CAM gives Cu₂O its measured gap, but makes those of CuCl, CuBr and CuI 0.5 to 0.8 eV too wide.", "The defect is neutral at every Fermi level, with no level found in the gap. No positive state was found to be stable in the gap. No negative state was found to be stable in the gap.", "Counting from the valence-band top, the study from r²SCAN's energies, in HSE06's gap of 1.6 eV, has no level in the gap.", "At a charge of 0, its 3 nearest Cu (at first 2.30 Å away) move about 0.4 Å outwards, and its nearest Sn (at first 2.44 Å away) moves about 0.55 Å inwards.", "At a charge of 0, DD-RSH-CAM leaves a force of 0.7 eV/Å, net of any in the perfect cell, on an atom, so that state might gain up to some tenths of an eV by relaxing.", "No run was made at a negative charge, since the search stops where PBEsol shows no level of the defect's own for more electrons, so such a state isn't ruled out.", "The remaining notes are on the crystal's structure and ground state.", "Learned potentials relaxed some other structures of this formula and put them higher, and DFT didn't calculate them, so one may still be lower."]}, "run_times": {"this_property": ["Our DFT code, r²SCAN DFPT permittivity and Born charges with their ground state (16 atoms, 5×5×5 k-mesh, further k-points of its own for the field's response): 37 s on 16 vCPUs (AMD EPYC).", "Our DFT code, RPA@r²SCAN dielectric matrix at one q-point with its ground state (16 atoms, 1 k-point, 1,317 empty bands, 150 eV screening cutoff): 26 s on 16 vCPUs (AMD EPYC).", "Our DFT code, DD-RSH-CAM single point (16 atoms, 4×4×4 k-mesh): 72 s on 16 vCPUs (AMD EPYC).", "Our DFT code, r²SCAN single point (16 atoms, 3×3×3 k-mesh): 11 s on 4 vCPUs (AMD EPYC).", "Our DFT code, HSE06 single point (16 atoms, 4×4×4 k-mesh): 38 s on 16 vCPUs (AMD EPYC).", "Our DFT code, r²SCAN single point with band energies (16 atoms, 4×4×4 k-mesh, bands at 4 k-points): 13 s on 4 vCPUs (AMD EPYC).", "Our DFT code, r²SCAN DFPT Γ-point phonons, permittivity and Born charges with their ground state (16 atoms, 5×5×5 k-mesh, further k-points of its own for the field's response): 98 s on 16 vCPUs (AMD EPYC).", "pydefect, finite-size charge corrections, 6 runs: 2 s each on 4 vCPUs, summing to 12 s.", "Its runs, timed or not, include those on the perfect crystal, and the semilocal search for the defect's structures."]}}